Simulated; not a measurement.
{"formula": "Ta2Sb2S7", "space_group": "Imm2", "property": "point defect", "of": {"defect": "Ta vacancy", "site": ["Ta", "2a", 0, 0, 0]}, "method": {"name": "r²SCAN+rVV10 supercell at one k-point, searched from several starting structures in PBEsol, corrected for its size, and set against HSE06's band edges", "program": "VASP 6.6.1, with our DFT code for the band edges and the permittivity, and pydefect 0.10.1 for the correction"}, "notes": ["Charges from +3 to −3 were calculated, in a supercell of 55 atoms whose images lie 12.2 Å apart. There, at one mean-value k-point, away from Γ, VASP relaxed 20 defect structures with PBEsol, and then, with r²SCAN+rVV10, the best at each charge that the defect held. A relaxation stops, often at its first step in the second functional, once it is predicted to gain under 4 meV more in the first or 8 meV in the second, and that gain is counted. One that runs out of steps may have up to 50 meV left. The size correction (after Kumagai and Oba) uses a static permittivity of 10 to 81 by axis. Of two sites it is on the one that is lowest at a charge of +1, by 0.11 eV in PBEsol. Its other charges were started only there, and on another site its levels may differ.", "Two or more of the vacancy's holes can bond the anions around it in many ways, and the search began from few of those. In our tests on cations' vacancies a wider one lowered some states by over 1 eV, and changed the stable charges of 25 of 38, mostly by adding a positive one low in the gap. So at the charges that hold that many holes the energy may be too high, and a stable charge or a level may be missing or wrong."], "caution": "Some of these results are doubtful; see the notes after them.", "values": {"host_band_gap_eV": 0.65, "stable_charges": [1, -1, -3], "further_charges_may_be_stable": true, "transition_levels": [{"charges": "+1/-1", "above_valence_band_eV": 0.33, "below_conduction_band_eV": 0.32}, {"charges": "-1/-3", "above_valence_band_eV": 0.5, "below_conduction_band_eV": 0.15}], "formation_energy_with_fermi_level_at_valence_band_top_eV": {"+1": 1.0, "-1": 1.67, "-3": 2.67}, "formation_energy_with_fermi_level_in_mid_gap_eV": 1.33, "growth_for_these_energies": {"favours_the_defect": "most", "chemical_potentials_from_elements_at_0_K_eV": {"Ta": -3.16}, "in_equilibrium_with": ["the phases into which the crystal would decompose, in its place", "solid TaS₂ from the Materials Project", "solid TaS₃ from the Materials Project"]}, "opposite_growth": {"chemical_potentials_from_elements_at_0_K_eV": {"Ta": -2.59}, "in_equilibrium_with": ["the phases into which the crystal would decompose, in its place", "solid TaS₂ from the Materials Project", "solid Ta₂₇S₅₀ from the Materials Project"], "adds_to_formation_energy_eV": 0.58}}, "structure": {"cell": {"a": 3.467, "b": 13.276, "c": 12.176}, "sites": [["Ta", "2a", 0, 0, 0], ["Ta", "2b", 0, 0.5, 0.2583], ["Sb", "4d", 0, 0.2009, 0.5314], ["S", "2a", 0, 0, 0.6011], ["S", "4d", 0, 0.1147, 0.8477], ["S", "4d", 0, 0.3072, 0.1767], ["S", "4d", 0, 0.3909, 0.5844]], "relaxed_in": "r²SCAN+rVV10", "starting_structure": "a calculated one from the Alexandria database"}, "ground_state": {"method": "r²SCAN+rVV10", "program": "our DFT code", "energy_above_hull_meV_per_atom": 108, "magnetic_order": "none"}, "notes_on_the_results": {"notes": ["Aligned by the mean electrostatic potential, HSE06's valence-band top lies 0.13 eV below r²SCAN+rVV10's, and its conduction-band bottom 0.16 eV above r²SCAN+rVV10's, whose gap is 0.36 eV with the supercell's settings. These values leave out spin–orbit coupling, which narrows the ground state's gap by 0.02 eV. Unless it is said below, a deep level stays put while those edges move, so its depth changes by that edge's shift.", "The level (+1/−1) is where those two charges cross, but the charge 0 may be stable between them, since not every starting structure settled in the search for a distortion that traps its electron. The charge of −1 may not be stable at all, since the state at a charge of 0 may lie lower. The level (−1/−3) is where those two charges cross, but the charge −2 may be stable between them, since its hole might trap itself in so polar a crystal, and no distortion that would trap it was calculated. The charge of −1 may not be stable at all, since the state at a charge of −2 may lie lower.", "At a charge of +1, its 6 nearest S (at first 2.40 to 2.48 Å away) move by up to 0.1 Å outwards and 0.3 Å inwards, and two S have formed a bond of 2.02 Å. At a charge of −1, its 6 nearest S (at first 2.40 to 2.48 Å away) move about 0.05 Å outwards. At a charge of −3, its 6 nearest S (at first 2.40 to 2.48 Å away) move about 0.05 Å outwards.", "These energies put the crystal 108 meV per atom above its competing phases of other formulas, so it is taken as level with them, which narrows the chemical potentials' range or fixes them.", "Not every starting structure settled in the search for a distortion that traps an electron at a charge of +1, so a lower state at a charge of 0 may have been missed.", "These further numbers aren't settled. States at a charge of 0 and −2 aren't counted, since a carrier might trap itself more deeply. If they are counted, then by r²SCAN+rVV10's own states, at +1, 0, −1, −2 and −3, the metastable (+1/0) lies 0.17 eV below the conduction-band bottom, and the metastable (−2/−3) lies 0.16 eV below the conduction-band bottom.", "No growth is in equilibrium with so unstable a crystal. Its own atoms' chemical potentials are on average 0.11 eV higher than those that are used, and one element's may be many times that, which would shift the formation energies, but not the levels.", "The level (−1/−3) lies inside r²SCAN's own conduction band, and would leave the gap if it moved with that edge to HSE06's.", "The remaining notes are on the crystal's structure and ground state.", "In r²SCAN+rVV10, a gap as narrow as this crystal's is often half the real one, or less."], "on_the_method": {"known_error": "This sort of defect wasn't checked systematically, but donors' levels deeper than 0.1 eV were 0.4 eV from measured ones on average, and anion vacancies' 0.6 eV; formation energies were 0.5 eV off for Schottky and Frenkel pairs, nearly all in halides, and a like calculation of neutral oxygen vacancies was 0.8 eV off."}}, "run_times": {"this_property": ["Our DFT code, r²SCAN single point, 2 runs (11 atoms): 8 s (48 k-points) and 16 s (135 k-points) on 4 vCPUs (AMD EPYC).", "Our DFT code, r²SCAN single point with band energies (11 atoms, 81 k-points, bands at 102 k-points): 15 s on 16 vCPUs (AMD EPYC).", "Our DFT code, r²SCAN single point with band energies, 2 runs (11 atoms, 81 k-points): 17 s (bands at 4 k-points) and 24 s (bands at 41 k-points) on 4 vCPUs.", "Our DFT code, HSE06 single point with band energies (11 atoms, 81 k-points, bands at 7 k-points): 3.1 min on 16 vCPUs (Intel Xeon).", "Our DFT code, HSE06 single point (11 atoms, 81 k-points): 1.7 min on 16 vCPUs (Intel Xeon).", "Our DFT code, r²SCAN DFPT Γ-point phonons, permittivity and Born charges with their ground state (11 atoms, 135 k-points, further k-points of its own for the field's response): 3.1 min on 16 vCPUs (Intel Xeon).", "Our DFT code, r²SCAN DFPT Γ-point phonons with their ground state (11 atoms, 640 k-points): 7.6 min on 16 vCPUs (Intel Xeon).", "pydefect, finite-size charge corrections, 21 runs: 2 to 3 s each on 4 vCPUs (AMD EPYC), summing to 55 s.", "Its runs, timed or not, include those on the perfect crystal, and any on an element, but not those behind its hull of competing phases."]}}